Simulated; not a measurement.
{"formula": "C8H8N2Na2O14U", "space_group": "P-1", "property": "effective masses", "method": {"name": "r²SCAN+U without spin–orbit coupling or phonons, as the bare bands' conductivity masses, averaged over each edge's carriers at 300 K", "program": "The DFT code and BoltzTraP2 26.3.1"}, "notes": ["A carrier's mass is the harmonic mean over directions.", "The distance to the next band is the least at one k-point, among the states within 0.1 eV of the edge.", "A density-of-states mass gives the effective density of states at 300 K, and can lie under the conductivity mass where a band isn't parabolic.", "Values are capped at 50 mₑ. A heavier mass is only rough, and the interpolation's noise can make it far too light.", "In reality an actinide's 5f bands are much changed by spin–orbit coupling and by correlation, which are left out, so the figures for any edge that is made of them are only a rough guide.", "Coordinates of k are in the reciprocal axes of the conventional cell.", "The remaining notes are on the crystal's structure and ground state.", "In our tests on UO₂, CeO₂ and CeF₃, the gap in r²SCAN+U was about 1 to 3 eV too narrow (against the measured gaps in Chen and Kaltsoyannis, J. Phys. Chem. C 126, 11426, 2022; Lukens et al., Chemical Science, 2023; and Itoh et al., Journal of Luminescence, 2009).", "With spin–orbit coupling a gap in r²SCAN+U is usually too narrow, so it needn't be nearer the real one than the gap without."], "caution": "Some of these results are doubtful; see the notes after them.", "structure": {"cell": {"a": 5.741, "b": 6.543, "c": 10.193, "alpha": 75.93, "beta": 84.11, "gamma": 80.78}, "sites": [["Na", "2i", 0.2155, 0.1518, 0.5052], ["U", "1a", 0, 0, 0], ["C", "2i", 0.1119, 0.503, 0.1999], ["C", "2i", 0.3311, 0.4986, 0.1034], ["C", "2i", 0.3818, 0.8206, 0.7608], ["C", "2i", 0.4624, 0.6494, 0.883], ["O", "2i", 0.0404, 0.3316, 0.8377], ["O", "2i", 0.0832, 0.3545, 0.2967], ["O", "2i", 0.1673, 0.8769, 0.3922], ["O", "2i", 0.2373, 0.972, 0.7927], ["O", "2i", 0.2341, 0.0485, 0.0852], ["O", "2i", 0.3922, 0.3687, 0.6237], ["O", "2i", 0.4435, 0.8052, 0.6435], ["N", "2i", 0.3031, 0.645, 0.9878], ["H", "2i", 0.1483, 0.9622, 0.3013], ["H", "2i", 0.2833, 0.3369, 0.704], ["H", "2i", 0.3178, 0.7844, 0.3857], ["H", "2i", 0.3985, 0.5199, 0.6096]], "relaxed_in": "r²SCAN+U (U = 1 eV on uranium)", "starting_structure": "a measured one from the Crystallography Open Database"}, "values": {"electron_mass_mₑ": 7.1, "electron_masses_by_direction_mₑ": {"along [1−10]": 2.4, "at 8° from [110]": "over 50", "normal to the ab plane": "over 50"}, "electron_density_of_states_mass_mₑ": 12, "effective_density_of_conduction_states_at_300_K_per_cm3": 1e+21, "conduction_bottom_at": "Γ", "distance_to_the_next_conduction_band_eV": 0.1, "hole_mass_mₑ": 21, "hole_masses_by_direction_mₑ": {"at 4° from a": 9.0, "at 6° from the normal to the ac plane": 41, "at 7° from c": "over 50"}, "hole_density_of_states_mass_mₑ": 13, "effective_density_of_valence_states_at_300_K_per_cm3": 1.2e+21, "valence_top_at": "Γ", "distance_to_the_next_valence_band_eV": 0.19}, "ground_state": {"method": "r²SCAN+U", "program": "dft", "energy_above_hull_meV_per_atom": 121, "magnetic_order": "none"}, "notes_on_the_results": {"notes": ["Electrons, whose edge lies at Γ: 2.41 mₑ along [1−10], 120 at 8° from [110] and 7400 normal to the ab plane, with a harmonic mean of 7.09. Their density-of-states mass, with all bands and valleys, is 11.7 mₑ. At the edge's own wavevector, the next band lies 0.17 eV higher. Among the states within 0.1 eV of the edge, that vertical distance falls to about 0.10 eV.", "Holes, whose edge lies at Γ: 9.03 mₑ at 4° from a, 41.0 at 6° from the normal to the ac plane and 92 at 7° from c, with a harmonic mean of 20.6. Their density-of-states mass, with all bands and valleys, is 13.1 mₑ. At the edge's own wavevector, the next band lies 0.24 eV lower. Among the states within 0.1 eV of the edge, that vertical distance falls to about 0.19 eV.", "With spin–orbit coupling the conduction bottom is at the zone-boundary point k = (0, 0, 0.5), so the electrons' masses may differ from these.", "With spin–orbit coupling the valence top is at a point near k = (−0.08, 0.17, 0.08), so the holes' masses may differ from these."], "on_the_method": {"known_error": "We have no test on bands as narrow as its electrons' and holes', whose masses depend strongly on the functional and the U, and whose real carriers often hop as small polarons."}}, "run_times": {"this_property": ["r²SCAN+U single point with band energies, 5 runs (35 atoms, 108 k-points): from 22 s (bands at 1 k-point) to 67 s (bands at 320 k-points) on 16 vCPUs (AMD EPYC), summing to 4.0 min.", "BoltzTraP2, band interpolation and Boltzmann transport (35 atoms, 7 bands, 354 irreducible k-points): 4 s on 4 vCPUs (Intel Xeon).", "Together these used 63 vCPU-minutes."]}}